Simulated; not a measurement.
{"material": "amorphous La₄₉Al₂₃Zr₁₆Sc₁₂ oxide", "nominal_atomic_percent": {"Al": 8.91, "La": 18.99, "O": 61.24, "Sc": 4.65, "Zr": 6.2}, "how_its_cells_were_made": "The learned potential PET-MAD-S 1.6 cooled 6 melts of about 98 atoms (starting temperature 3700 to 4300 K) at 81 to 95 K/ps, with its pressure corrected to DFT's, to 45% of their starting temperature, and then to 300 K in a few ps. VASP, in r²SCAN+rVV10 without spin, then relaxed each glass's atoms and volume at 0 K. Springs kept the hot anions from pairing. So fast a quench leaves more disorder than a real glass has, and the composition may really crystallise or unmix.", "cell": "Number 1 of 6. One cell's values scatter about the glass's.", "atoms_in_the_cell": {"Al": 9, "La": 19, "O": 60, "Sc": 4, "Zr": 6}, "structure": {"method": "A learned potential's quench, last relaxed in r²SCAN+rVV10 by our DFT code.", "cubic_cell_side_angstrom": 11.236, "positions_angstrom": {"Al": [[11.21, 3.87, 8.78], [10.56, 2.07, 6.21], [4.12, 10.82, 5.78], [9.84, 5.9, 1.5], [9.19, 6.24, 9.68], [2.43, 1.07, 0.38], [7.69, 7.28, 3.35], [10.16, 8.88, 4.26], [2.19, 9.65, 9.86]], "La": [[5.23, 0.1, 9.27], [6.52, 1.59, 1.4], [3.55, 3.47, 9.98], [0.58, 3.96, 3.25], [9.53, 6.17, 6.49], [5.49, 4.87, 7.06], [2.35, 6.55, 8.17], [2.64, 2.38, 6.6], [4.44, 9.22, 1.11], [7.77, 3.21, 9.47], [8.46, 9.75, 7.35], [2.49, 7.3, 4.14], [1.75, 6.34, 0.56], [5.77, 7.89, 6.0], [5.99, 5.51, 0.79], [8.01, 9.0, 0.94], [1.05, 9.86, 6.09], [0.54, 10.12, 1.95], [6.62, 1.69, 6.28]], "O": [[6.23, 3.43, 11.14], [0.43, 0.86, 6.85], [10.11, 4.16, 1.13], [9.63, 4.7, 8.94], [1.19, 4.89, 9.57], [2.64, 0.27, 5.08], [9.94, 8.5, 5.93], [10.91, 2.3, 4.51], [7.63, 0.72, 8.57], [1.48, 11.04, 10.77], [9.83, 6.87, 11.23], [8.99, 1.25, 5.87], [8.18, 6.04, 2.14], [7.59, 3.98, 6.04], [9.08, 8.32, 3.07], [10.03, 9.92, 0.37], [4.06, 1.31, 11.05], [3.3, 4.43, 7.76], [3.83, 9.13, 5.47], [9.81, 4.95, 4.35], [10.12, 7.29, 8.58], [0.64, 8.68, 3.89], [0.15, 6.16, 2.25], [7.45, 5.87, 9.93], [2.27, 1.88, 8.81], [7.93, 11.13, 2.73], [6.86, 10.87, 11.17], [7.04, 9.83, 5.51], [7.55, 6.51, 4.88], [3.88, 9.55, 10.16], [4.46, 0.57, 7.16], [4.66, 2.61, 2.56], [6.06, 7.82, 0.04], [1.8, 10.1, 8.23], [1.49, 2.56, 0.51], [6.05, 4.84, 3.12], [11.2, 3.53, 7.04], [10.64, 1.22, 2.01], [5.24, 0.45, 4.68], [10.81, 2.3, 9.57], [7.94, 2.55, 3.35], [6.32, 8.35, 2.94], [2.5, 8.29, 1.8], [5.77, 2.91, 8.33], [7.54, 7.15, 7.51], [6.13, 9.4, 8.12], [4.81, 6.92, 8.21], [1.28, 8.19, 10.21], [10.39, 10.61, 4.14], [1.46, 7.25, 6.29], [2.57, 2.86, 4.12], [3.8, 5.52, 11.15], [2.41, 0.31, 1.99], [4.33, 5.97, 5.15], [5.05, 11.04, 2.33], [8.7, 1.74, 11.16], [10.25, 10.52, 8.93], [2.71, 5.3, 2.9], [4.82, 3.19, 5.53], [8.27, 8.9, 9.77]], "Sc": [[8.64, 11.23, 10.15], [6.45, 10.31, 3.69], [10.49, 8.73, 9.93], [0.7, 0.64, 8.83]], "Zr": [[7.89, 4.43, 4.1], [9.42, 1.08, 3.7], [4.22, 4.26, 3.85], [3.63, 1.12, 3.38], [6.43, 7.74, 9.22], [10.64, 2.42, 0.41]]}}, "density": {"method": "The volume that VASP's r²SCAN+rVV10 gave after the learned potential's quench.", "known_error": "It was 4% from the measured density (root mean square) in 45 oxide glasses and dense films.", "g_per_cm3": 5.35}, "thermal_conductivity": {"method": "Calculated by the harmonic theory of Allen and Feldman, in r²SCAN+rVV10 without spin, by our plane-wave PAW DFT code. That relaxed the cell's atoms again at its volume, to 0.003 eV/Å, and found its force constants by perturbation theory, at 500 eV and Γ. They were interpolated to 4×4×4 wavevectors, with the long-ranged forces of the Born charges. A mode's diffusivity sums its couplings to the others by the heat flux, and we gave that sum's delta function a Gaussian's standard deviation of 1 meV, which is four spacings of the lower half of the modes. The modes have Bose–Einstein statistics, and the structure is frozen at every temperature. Anharmonicity, the long free paths of sound waves, any electrons' heat and a film's interfaces are left out.", "known_error": "It usually reads low, and it failed its check on films. For about 55 bulk oxide glasses at room temperature, it gave a median 0.8 of the measured value, and 0.65 to 1.1 for eight in ten. About a quarter of those were measured as diffusivities, which we multiplied by our own heat capacities. For 19 oxide and nitride films the median was 0.8 too, but that range was 0.5 to 1.6, and it predicted the changes between one laboratory's films no better than assuming none. In–Zn and In–Ga–Zn oxides read 0.45 to 0.75, and no oxide of Hf or Zr could be checked. Other temperatures are nearly unchecked, and the cold values can be much lower still, as Si₃N₄'s was at 100 K.", "at_300_k_w_per_m_k": 0.79, "along_x_y_and_z_at_300_k_w_per_m_k": [0.744, 0.802, 0.825], "by_temperature_w_per_m_k": {"100 K": 0.41, "150 K": 0.561, "200 K": 0.667, "250 K": 0.74, "300 K": 0.79, "400 K": 0.851, "500 K": 0.885, "600 K": 0.904}}, "dielectric_response": {"method": "Perturbation theory in r²SCAN+rVV10 by our DFT code, on a shifted 2×2×2 mesh, with the ions' part from the harmonic modes at Γ. One soft mode can dominate that part in a cell.", "known_error": "These weren't themselves checked against measurements. In 356 oxide cells both constants were a median 2% above those of a method in VASP, whose static constant erred by about 25% against measured oxides. That one was 1.6 to 1.8 times too high for five of nine films with much La or Zr, and only 0.4 to 0.6 of the four highest measured constants, those of Nb₂O₅, SrTa₂O₆, LaLuO₃ and a bismuth borate.", "electronic_dielectric_constant": 4.01, "static_dielectric_constant": 22.5, "mean_born_charges_e": {"Al": 2.72, "La": 4.09, "O": -2.43, "Sc": 3.59, "Zr": 4.85}}, "run_times": ["r²SCAN+rVV10 relaxation, perturbation theory with a field and Allen–Feldman sums in our DFT code (98 atoms): 534 s on 16 vCPUs (AMD EPYC)."]}